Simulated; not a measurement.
{"material": "amorphous Hf₅₄Sr₄₆ oxide", "family": "amorphous high-κ oxides", "design": {"base": "Hf", "second": "Sr", "second_percent": 46, "third": null, "third_percent": 0, "fourth": null, "fourth_percent": 0, "nitrogen": 0}, "nominal_atomic_percent": {"Hf": 21.26, "O": 60.63, "Sr": 18.11}, "method": "One cell of this glass, which learned potentials quenched from the melt and DFT then relaxed. One cell's values scatter about the glass's. Springs kept the hot anions from pairing. So fast a quench leaves more disorder than a real glass has, and the composition may really crystallise or unmix. VASP then calculated the cells in r²SCAN+rVV10 at one k-point, without spin. A cell counts as relaxed if no force is over 0.15 eV/Å. A learned potential proposes how the ions follow a strain or a field, and directions in which it slides are pinned. That can leave one cell's modulus a fifth too high. The moduli are Voigt's averages, an upper bound. Neighbours are counted within 1.32 times the cation's usual distance to its three nearest anions, and their means are over the cations. The mean bond length averages each kind of bond's median. The formation energy is from the elements' crystals and molecules, whose runs had their own cutoff and k-meshes, with no correction. The electrons' responses are plain r²SCAN's. The spectrum is of independent electrons on a finer mesh, with the empty bands raised by HSE06's shift. Tauc's line is fitted where α is 30,000 to 200,000 per cm, and no gap is given where it ends well below the cells' lowest transitions. The index is at 633 nm, from ε∞ in a finite field, with that spectrum's dispersion.", "check_against_measurements": {"summary": "Against measurements on dense films and bulk glasses of oxides and oxynitrides, this method's mean error, and its root-mean-square error in a change, were: density 1% low and 5% (45 cases); Young's modulus 18% low and 21% (29 cases); index 1% high and 3% (34 cases); dielectric constant κ 3% low and 37% (76 cases); Tauc gap 13% low and 23% (31 cases, and 1 with no value). Over amorphous materials of all sorts, they were 1% high and 2% for 50 bond lengths, and 1% high and 13% for 53 coordination numbers. No formation energy or thermal conductivity was compared.", "properties": {"density": {"bar": "met", "least_change_taken_as_resolved": "12%"}, "Young's modulus": {"bar": "missed, with an error in a change of 21% (23% among films), against a bar of 11% and 64% for predicting no change", "least_change_taken_as_resolved": "26%"}, "refractive index": {"bar": "missed, with an error in a change of 4.1% among films, against a bar of 3.5% and 19% for predicting no change", "least_change_taken_as_resolved": "7%"}, "dielectric constant κ": {"bar": "missed, with an error in a change of 37% (45% among films), against a bar of 15% and 90% for predicting no change", "least_change_taken_as_resolved": "57%"}, "Tauc gap": {"bar": "missed, with an error in a change of 23%, against a bar of 9% and 39% for predicting no change", "least_change_taken_as_resolved": "26%"}, "mean bond length": {"bar": "missed, with an error in a change of 2.7% among films, against a bar of 2% and 22% for predicting no change", "least_change_taken_as_resolved": "4%"}, "mean coordination number": {"bar": "missed, with an error in a change of 13% (15% among films), against a bar of 10% and 69% for predicting no change", "least_change_taken_as_resolved": "17%"}}}, "atoms_in_the_cell": {"Hf": 21, "O": 60, "Sr": 18}, "density_g_per_cm3": 7.031, "youngs_modulus_gpa": 91.898, "mean_coordination": 6.154, "mean_bond_length_angstrom": 2.321, "formation_energy_ev_per_atom": -3.536, "bulk_modulus_gpa": 85.674, "shear_modulus_gpa": 34.778, "failures": [], "structure_from_the_learned_potential": {"cubic_cell_side_angstrom": 11.445, "positions_angstrom": {"Hf": [[1.064, 11.049, 6.873], [3.548, 2.044, 8.819], [10.666, 4.253, 2.671], [8.274, 7.068, 3.474], [4.937, 4.364, 6.042], [10.475, 5.329, 8.227], [9.842, 8.312, 5.975], [1.996, 6.968, 1.181], [10.967, 8.536, 2.177], [8.205, 8.24, 11.105], [4.005, 1.445, 1.677], [5.63, 10.373, 8.417], [9.222, 2.869, 0.009], [6.769, 10.274, 5.119], [10.803, 6.009, 11.342], [0.397, 8.195, 8.156], [6.121, 1.526, 10.761], [3.724, 8.453, 6.711], [3.182, 4.076, 2.99], [5.057, 7.98, 10.612], [1.299, 3.223, 11.218]], "O": [[3.314, 8.178, 0.204], [9.036, 9.946, 11.0], [8.677, 9.928, 5.996], [4.086, 1.536, 11.018], [6.802, 8.635, 9.542], [8.569, 5.1, 7.897], [9.331, 5.316, 3.648], [9.796, 8.5, 8.066], [1.087, 0.395, 4.972], [4.976, 10.457, 4.203], [2.752, 11.371, 1.695], [5.916, 0.858, 1.302], [11.008, 6.636, 6.727], [3.247, 2.009, 3.671], [10.815, 4.169, 10.127], [1.135, 4.115, 3.5], [0.259, 6.569, 9.378], [6.595, 6.198, 3.053], [5.489, 2.571, 9.127], [3.382, 4.781, 4.874], [6.725, 11.361, 9.805], [5.727, 8.924, 6.746], [10.146, 2.689, 3.899], [10.676, 0.396, 7.11], [9.029, 7.912, 1.604], [9.103, 6.634, 10.368], [1.162, 1.309, 10.638], [6.512, 3.516, 5.289], [9.463, 1.551, 9.981], [6.306, 11.409, 6.852], [1.99, 1.29, 7.58], [11.167, 2.822, 1.077], [1.502, 8.192, 2.737], [0.329, 9.152, 6.214], [2.498, 2.932, 1.317], [0.036, 6.112, 1.932], [10.341, 7.999, 4.013], [9.449, 4.73, 0.959], [5.119, 6.067, 10.393], [5.271, 5.729, 7.39], [8.346, 7.007, 5.531], [6.373, 8.267, 0.684], [4.973, 3.356, 2.237], [3.438, 7.873, 4.892], [7.261, 8.879, 3.686], [2.978, 10.222, 6.414], [0.236, 7.978, 0.291], [3.912, 2.962, 6.978], [3.456, 5.916, 2.119], [7.605, 0.302, 4.058], [7.196, 3.253, 11.203], [4.204, 8.869, 8.997], [11.133, 3.902, 7.071], [8.783, 1.437, 1.263], [1.514, 5.388, 11.388], [4.079, 0.085, 8.756], [2.203, 7.364, 7.486], [2.317, 3.511, 9.449], [0.948, 10.0, 8.793], [10.873, 10.501, 2.36]], "Sr": [[0.92, 1.37, 2.731], [9.954, 0.281, 4.737], [7.674, 10.638, 1.846], [10.672, 0.057, 0.132], [1.307, 6.69, 4.845], [4.252, 0.825, 5.71], [2.83, 5.808, 9.215], [2.528, 10.082, 3.857], [8.944, 10.835, 8.502], [11.327, 2.097, 8.631], [7.212, 2.421, 3.056], [1.512, 2.934, 5.715], [6.661, 4.55, 9.173], [7.235, 7.239, 7.59], [5.989, 5.145, 1.094], [5.033, 8.002, 3.051], [2.594, 10.63, 10.591], [8.865, 4.181, 5.638]]}}, "structure_relaxed_by_dft": {"cubic_cell_side_angstrom": 11.407, "positions_angstrom": {"Hf": [[1.083, 11.004, 6.857], [3.526, 2.028, 8.818], [10.634, 4.236, 2.664], [8.257, 7.041, 3.459], [4.892, 4.379, 6.02], [10.427, 5.313, 8.226], [9.806, 8.279, 5.954], [2.001, 6.95, 1.181], [10.934, 8.512, 2.167], [8.183, 8.205, 11.05], [3.993, 1.435, 1.676], [5.606, 10.335, 8.387], [9.192, 2.876, 11.402], [6.748, 10.238, 5.108], [10.763, 6.009, 11.316], [0.389, 8.169, 8.131], [6.109, 1.514, 10.735], [3.736, 8.397, 6.69], [3.173, 4.057, 2.974], [5.048, 7.956, 10.57], [1.289, 3.231, 11.182]], "O": [[3.317, 8.169, 0.207], [9.018, 9.911, 10.965], [8.638, 9.897, 5.99], [4.07, 1.552, 10.989], [6.782, 8.615, 9.501], [8.523, 5.059, 7.865], [9.316, 5.298, 3.656], [9.756, 8.478, 8.053], [1.097, 0.391, 4.959], [4.96, 10.435, 4.172], [2.721, 11.329, 1.688], [5.901, 0.835, 1.303], [10.951, 6.62, 6.721], [3.238, 2.007, 3.664], [10.772, 4.148, 10.105], [1.132, 4.104, 3.481], [0.265, 6.549, 9.359], [6.571, 6.166, 3.055], [5.484, 2.531, 9.087], [3.335, 4.78, 4.864], [6.693, 11.301, 9.791], [5.733, 8.902, 6.7], [10.117, 2.668, 3.89], [10.654, 0.396, 7.083], [9.022, 7.836, 1.57], [9.069, 6.595, 10.297], [1.166, 1.312, 10.592], [6.464, 3.513, 5.28], [9.411, 1.551, 9.926], [6.29, 11.393, 6.841], [2.0, 1.288, 7.556], [11.123, 2.821, 1.072], [1.494, 8.164, 2.734], [0.327, 9.127, 6.186], [2.489, 2.927, 1.316], [0.047, 6.098, 1.929], [10.292, 7.988, 3.993], [9.404, 4.727, 0.964], [5.098, 6.043, 10.356], [5.193, 5.768, 7.364], [8.306, 6.981, 5.513], [6.363, 8.229, 0.68], [4.964, 3.33, 2.225], [3.449, 7.832, 4.862], [7.253, 8.854, 3.662], [2.995, 10.18, 6.4], [0.254, 7.967, 0.284], [3.895, 2.981, 6.978], [3.465, 5.893, 2.101], [7.585, 0.31, 4.054], [7.165, 3.252, 11.169], [4.187, 8.796, 8.933], [11.103, 3.903, 7.058], [8.76, 1.437, 1.25], [1.506, 5.375, 11.356], [4.053, 0.063, 8.764], [2.179, 7.327, 7.425], [2.308, 3.515, 9.425], [0.951, 9.973, 8.77], [10.815, 10.479, 2.351]], "Sr": [[0.907, 1.357, 2.717], [9.934, 0.267, 4.722], [7.664, 10.609, 1.841], [10.638, 0.067, 0.114], [1.321, 6.644, 4.848], [4.254, 0.85, 5.695], [2.833, 5.797, 9.165], [2.525, 10.045, 3.86], [8.896, 10.815, 8.458], [11.292, 2.089, 8.594], [7.198, 2.418, 3.058], [1.496, 2.917, 5.689], [6.617, 4.521, 9.129], [7.215, 7.206, 7.564], [5.966, 5.129, 1.089], [5.023, 7.991, 3.019], [2.568, 10.571, 10.577], [8.837, 4.147, 5.628]]}}, "run_times": ["melt and quench on the learned potential PET-MAD-S 1.6 (with VASP's single points, to correct its pressure), 6 runs (99 atoms): 5,828 to 7,286 s each on 4 vCPUs (Intel Xeon).", "r²SCAN+rVV10 relaxation in VASP, 6 runs (99 atoms): 505 to 1,913 s each on 16 vCPUs (AMD EPYC, Intel Xeon).", "r²SCAN response to a field in VASP, 4 runs (99 atoms): 1,070 to 2,407 s each on 16 vCPUs (AMD EPYC, Intel Xeon).", "r²SCAN+rVV10 force constants in VASP, 4 runs (99 atoms): 557 to 856 s each on 16 vCPUs (AMD EPYC, Intel Xeon).", "r²SCAN+rVV10 elastic constants in VASP, 6 runs (99 atoms): 838 to 1,699 s each on 16 vCPUs (AMD EPYC, Intel Xeon).", "HSE06 levels in VASP, 4 runs (99 atoms): 261 to 386 s each on 16 vCPUs (AMD EPYC).", "r²SCAN optical spectrum in VASP, 4 runs (99 atoms): 525 to 1,465 s each on 16 vCPUs (AMD EPYC, Intel Xeon)."]}